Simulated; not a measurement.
{"material": "amorphous Sb₂₅Se₇₅", "nominal_atomic_percent": {"Sb": 25.0, "Se": 75.0}, "how_its_cells_were_made": "A learned potential (a NEP) made 4 melts of about 100 atoms. Molecular dynamics on the forces of r²SCAN+rVV10, by our DFT code at Γ and a low cutoff, cooled them from 1200 to 300 K at 14 K/ps, under 0.3 GPa. The same functional and build, without spin, then relaxed each glass's atoms and volume at 0 K. The load was chosen to bring six trial glasses near their measured densities when a learned potential cooled them. So fast a quench leaves more disorder than a real glass has, and keeps some of its melt's bonds. The composition may really crystallise or unmix.", "cell": "Number 1 of 4. One cell's values scatter about the glass's.", "atoms_in_the_cell": {"Sb": 24, "Se": 73}, "structure": {"method": "A quench on DFT's forces, last relaxed in r²SCAN+rVV10 by our DFT code.", "cubic_cell_side_angstrom": 14.495, "positions_angstrom": {"Sb": [[3.57, 8.82, 8.7], [2.23, 1.66, 10.88], [12.03, 13.05, 3.54], [2.26, 2.65, 14.07], [2.57, 4.75, 8.42], [8.18, 6.65, 13.32], [5.81, 11.16, 6.99], [5.27, 8.64, 12.22], [9.56, 0.48, 10.4], [13.51, 1.59, 1.66], [12.97, 9.8, 12.75], [8.66, 9.93, 9.83], [11.53, 6.67, 9.55], [8.51, 11.7, 1.79], [0.99, 4.85, 4.61], [9.38, 11.09, 5.56], [11.67, 12.44, 8.71], [5.43, 0.1, 11.9], [3.28, 13.55, 2.51], [13.85, 4.22, 11.86], [5.86, 3.65, 13.96], [10.87, 8.33, 0.93], [5.94, 8.81, 1.92], [9.6, 3.45, 12.31]], "Se": [[6.54, 0.3, 9.56], [7.51, 9.79, 0.13], [13.37, 12.35, 13.25], [7.73, 4.31, 8.71], [7.51, 7.75, 10.91], [8.8, 8.6, 7.56], [6.64, 8.7, 6.6], [8.83, 13.11, 13.23], [2.23, 9.73, 13.52], [12.6, 6.57, 3.19], [1.99, 2.94, 2.21], [13.16, 5.47, 1.01], [3.7, 7.55, 4.76], [2.85, 13.83, 9.64], [13.87, 6.57, 10.69], [10.64, 5.83, 12.56], [9.71, 3.33, 9.68], [4.93, 5.65, 5.46], [3.73, 7.2, 10.73], [0.19, 12.58, 11.3], [4.98, 2.44, 4.13], [2.35, 8.59, 1.07], [1.57, 4.92, 13.02], [8.45, 4.72, 6.55], [11.76, 3.34, 4.54], [8.49, 2.55, 5.55], [7.12, 1.43, 13.33], [11.93, 11.39, 6.32], [10.13, 12.5, 11.32], [8.04, 12.37, 7.47], [12.87, 0.49, 5.11], [2.69, 13.3, 14.47], [1.65, 13.73, 6.44], [10.58, 10.32, 2.62], [12.62, 7.22, 7.19], [2.26, 3.25, 6.33], [12.07, 3.51, 6.86], [5.26, 10.67, 9.53], [5.23, 7.0, 14.22], [13.72, 5.14, 7.18], [1.6, 7.16, 5.76], [6.86, 4.86, 11.88], [6.66, 12.4, 12.7], [5.97, 1.54, 2.2], [6.84, 10.86, 3.59], [4.54, 14.42, 8.18], [10.41, 9.66, 13.24], [7.97, 4.24, 0.92], [3.89, 11.42, 13.73], [5.86, 13.68, 2.6], [4.05, 3.08, 9.78], [10.74, 5.41, 3.87], [13.38, 8.83, 0.65], [4.96, 5.84, 7.77], [6.36, 1.7, 5.9], [1.4, 10.09, 2.61], [11.47, 1.61, 11.81], [10.6, 0.19, 8.03], [0.07, 1.26, 13.78], [11.57, 14.43, 1.29], [0.62, 0.07, 4.49], [11.24, 9.25, 9.76], [1.61, 11.35, 6.3], [6.97, 5.2, 2.89], [1.49, 9.92, 9.81], [7.85, 7.34, 3.02], [9.53, 13.39, 4.17], [11.88, 3.55, 1.0], [0.24, 2.86, 9.75], [0.19, 10.34, 7.89], [2.82, 5.12, 2.72], [3.42, 11.08, 3.33], [13.6, 13.9, 9.68]]}}, "density": {"method": "The volume that r²SCAN+rVV10 gave in our DFT code, after its own quench.", "known_error": "It wasn't checked against measurements of glasses with Sb or Te.", "g_per_cm3": 4.74}, "thermal_conductivity": {"method": "Calculated by the harmonic theory of Allen and Feldman, in r²SCAN+rVV10 without spin, by our plane-wave PAW DFT code. That relaxed the cell's atoms again at its volume, to 0.003 eV/Å, and found its force constants by perturbation theory, at 300 eV and Γ. They were interpolated to 4×4×4 wavevectors, with the long-ranged forces of the Born charges. A mode's diffusivity sums its couplings to the others by the heat flux, and we gave that sum's delta function a Gaussian's standard deviation of 0.33 meV, which is four spacings of the lower half of the modes. The modes have Bose–Einstein statistics, and the structure is frozen at every temperature. Anharmonicity, the long free paths of sound waves, any electrons' heat and a film's interfaces are left out.", "known_error": "It usually reads low, and it failed its check on changes. For about 35 chalcogenide glasses and films at room temperature, it gave a median of about 0.75 of the measured value, and 0.6 to 1.15 for eight in ten. Most bulk selenides read about 0.7, as did Ge₂Sb₂Te₅, the best-measured film, while one laboratory's films and two Te-rich glasses mostly read high. It followed the changes among bulk Ge–Ga–Se glasses, but among like tellurides it did worse than assuming none. Other temperatures are unchecked, and many such glasses soften or crystallise below 600 K. Those checks were on cells that learned potentials had cooled, and none has tested cells that DFT cooled.", "at_300_k_w_per_m_k": 0.142, "along_x_y_and_z_at_300_k_w_per_m_k": [0.126, 0.153, 0.146], "by_temperature_w_per_m_k": {"100 K": 0.13, "150 K": 0.137, "200 K": 0.14, "250 K": 0.141, "300 K": 0.142, "400 K": 0.143, "500 K": 0.143, "600 K": 0.143}}, "dielectric_response": {"method": "Perturbation theory in r²SCAN+rVV10 by our DFT code, on one shifted k-point, with the ions' part from the harmonic modes at Γ. One soft mode can dominate that part in a cell.", "known_error": "These weren't checked against measurements, and defect levels in a quenched cell's gap can inflate them. In 99 chalcogenide cells the electronic constant was a median 6% above that of a method in VASP, and the static one 9%.", "electronic_dielectric_constant": 8.83, "static_dielectric_constant": 15.8, "mean_born_charges_e": {"Sb": 2.8, "Se": -0.92}}, "run_times": ["r²SCAN+rVV10 relaxation, perturbation theory with a field and Allen–Feldman sums in our DFT code (97 atoms): 2,183 s on 16 vCPUs (Intel Xeon)."]}